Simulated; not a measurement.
{"formula": "ZnInGaO4", "space_group": "R3m", "property": "point defect", "of": {"defect": "K on Zn's site"}, "method": {"name": "HSE06 supercell at one k-point, with the atoms relaxed from where r²SCAN left them after a search in PBEsol, and corrected for its size, with r²SCAN's changes of energy in a larger supercell of 175 atoms", "program": "VASP 6.6.1, with our DFT code for the band gap and the permittivities, and pydefect 0.10.1 for the correction", "known_error": "Only two deep acceptors' levels were checked, which were 0.06 and 0.13 eV deeper than measured; it binds localised holes less deeply than our study in r²SCAN, by up to 2 eV in the widest gaps; those tests had no larger supercell and no relaxation in the hybrid. This method failed a later check on impurities of many sorts, though it would have passed without the cases in Ge. It missed 11 of 52 measured levels, and we allowed at most a fifth. With each missed one put at a band edge, it was off by 17% of the gap on average, and a guess of mid-gap by 24%. That leaves out 54 more, which it hadn't settled or hadn't been run for. Of the 33 in hosts other than Ge it missed 2, and was off by 9%, against that guess's 24%."}, "notes": ["Charges from +1 to −1 were calculated, in a supercell of 63 atoms whose images lie 9.9 Å apart. There, at one mean-value k-point, away from Γ, VASP relaxed 13 defect structures with PBEsol, and then, with r²SCAN, the best at each charge that the defect held. A relaxation stops, often at its first step in the second functional, once it is predicted to gain under 4 meV more in the first or 8 meV in the second, and that gain is counted. One that runs out of steps may have up to 50 meV left. The size correction (after Kumagai and Oba) uses a static permittivity of 9.4 to 13.0 by axis.", "Only the nearest neighbours are listed, so longer bonds may be left out.", "The remaining notes are on the crystal's structure and ground state.", "The gap of an oxide of Zn, Cd, In or tetravalent Sn in r²SCAN is often half the real one."], "caution": "Some of these results are doubtful; see the notes after them.", "structure": {"cell": {"a": 3.311, "c": 25.764}, "sites": [["Zn", "3a", 0, 0, 0], ["In", "3a", 0, 0, 0.2157], ["Ga", "3a", 0, 0, 0.4316], ["O", "3a", 0, 0, 0.0977], ["O", "3a", 0, 0, 0.3553], ["O", "3a", 0, 0, 0.5074], ["O", "3a", 0, 0, 0.9235]], "relaxed_in": "r²SCAN", "starting_structure": "a calculated one from the Materials Project"}, "values": {"host_band_gap_eV": 3.03, "stable_charges": null, "transition_levels": [{"charges": "0/-1", "above_valence_band_eV": 0.71, "below_conduction_band_eV": 2.32}]}, "ground_state": {"method": "r²SCAN", "program": "our DFT code", "energy_above_hull_meV_per_atom": 22, "magnetic_order": "none"}, "notes_on_the_results": {"notes": ["VASP then relaxed the perfect cell and four of the defect's structures in HSE06, on the same lattice. The perfect cell's atoms moved by up to 0.02 Å, which gained 0.02 eV, and the defect's structures were given the same moves beforehand. The valence-band top is the perfect cell's highest level, moved by r²SCAN's step from its k-point to the true top. The gap of 3.03 eV is HSE06's by our DFT code on r²SCAN's structure, plus the 0.02 eV by which relaxing widened it at the cell's k-point.", "With r²SCAN, VASP also relaxed the states that are stable or nearly so in a larger supercell, of 175 atoms whose images lie 12.8 Å apart, and corrected them likewise. That changed their energies by −0.01 eV at 0 and −0.19 eV at −1. HSE06 wasn't run in that cell, and its energies at those charges are given the same changes. A still larger cell might move a level by up to as much again, either way.", "The charge +1 wasn't run in the larger supercell, and so has no change. With the nearest other charge's change instead, some of the results would differ. That leaves the list of stable charges unsettled.", "As the Fermi level rises through the gap, the defect's charge seems to go from 0 to −1. (0/−1) lies 0.71 eV above the valence-band top and 2.32 eV below the conduction-band bottom. No positive state was found to be stable in the gap (but no starting structure put a second hole into the first one's distortion).", "Counting from the valence-band top, the study from r²SCAN's energies, in HSE06's gap of 3.01 eV on r²SCAN's structure, has (0/−1) at 1.02 eV. That study's energy at a charge of 0 isn't plain r²SCAN's, whose self-interaction tends to spread a carrier. The trapped hole's energy is taken from its orbital, as calculated in the same structure without that carrier. That study's figures are by VASP.", "At a charge of −1, it has 5 O at 2.31 to 2.59 Å, where Zn had 5 O at 1.98 to 2.53 Å. At a charge of 0, with one unpaired electron and 78% of the atoms' spin on one O, it has 5 O at 2.32 to 2.57 Å, where Zn had 5 O at 1.98 to 2.53 Å.", "At a charge of +1 it can rearrange, but the best such structure that was found misses being stable by 0.18 eV where it comes nearest: it has 5 O at 2.38 to 2.85 Å and 2 Zn at 2.79 Å, where Zn had 4 O at 1.99 Å, and lies 1.1 Å off the site, and one O atom has moved 1.4 Å off its site, and two O have formed a bond of 1.48 Å.", "The defect's own relaxation in HSE06 gained 0.07 eV at +1, 0.29 eV at 0 and 0.03 eV at −1. With self-interaction taken out, the study in r²SCAN traps a hole 1.02 eV from the valence-band top, at a charge of 0. Methods can differ by half an eV or more on such a carrier, even on one structure.", "No figures are given for its capture of an electron at a charge of 0, since the larger supercell changed the energies of the two charges, but the atoms' relaxation between them was calculated only in the smaller one.", "HSE06 often makes so wide a gap too narrow, by a few tenths of an eV or, in the widest, by over 2 eV, so levels may lie further from one edge or both than is given, and one just inside the true gap may be missed."]}, "run_times": {"this_property": ["Our DFT code, r²SCAN single point (7 atoms, 121 k-points): 4 s on 4 vCPUs (AMD EPYC).", "Our DFT code, HSE06 single point with band energies (7 atoms, 121 k-points, bands at 3 k-points): 31 s on 16 vCPUs (AMD EPYC).", "Our DFT code, r²SCAN single point with band energies (7 atoms, 432 k-points, bands at 4 k-points): 5 s on 4 vCPUs (AMD EPYC).", "Our DFT code, r²SCAN DFPT Γ-point phonons, permittivity and Born charges with their ground state (7 atoms, 256 k-points, further k-points of its own for the field's response): 15 s on 16 vCPUs (AMD EPYC).", "pydefect, finite-size charge corrections, 27 runs: 1 to 5 s each on 4 vCPUs, summing to 77 s.", "Its runs, timed or not, include those on the perfect crystal, and the semilocal search for the defect's structures."]}}